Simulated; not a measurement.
{"material": "amorphous Ge₅₁Ti₄₉ oxide", "nominal_atomic_percent": {"Ge": 17.0, "O": 66.67, "Ti": 16.33}, "how_its_cells_were_made": "The learned potential PET-MAD-S 1.6 cooled 6 melts of about 100 atoms (starting temperature 3100 to 3500 K) at 68 to 77 K/ps, with its pressure corrected to DFT's, to 45% of their starting temperature, and then to 300 K in a few ps. VASP, in r²SCAN+rVV10 without spin, then relaxed each glass's atoms and volume at 0 K. Springs kept the hot anions from pairing. So fast a quench leaves more disorder than a real glass has, and the composition may really crystallise or unmix.", "cell": "Number 6 of 6. One cell's values scatter about the glass's.", "atoms_in_the_cell": {"Ge": 17, "O": 68, "Ti": 17}, "structure": {"method": "A learned potential's quench, last relaxed in r²SCAN+rVV10 by our DFT code.", "cubic_cell_side_angstrom": 11.034, "positions_angstrom": {"Ge": [[9.24, 0.66, 3.02], [4.16, 5.37, 2.26], [10.96, 3.37, 10.92], [0.69, 11.02, 5.01], [10.59, 9.13, 9.39], [2.35, 10.69, 8.77], [7.07, 8.25, 9.84], [7.51, 7.55, 5.38], [8.36, 3.39, 9.62], [10.59, 0.21, 0.44], [6.24, 1.73, 7.53], [6.57, 7.6, 2.02], [0.56, 8.16, 4.4], [6.1, 1.28, 10.43], [5.43, 6.85, 7.31], [6.1, 4.05, 0.57], [9.28, 6.77, 2.94]], "O": [[4.7, 5.09, 0.6], [8.24, 6.94, 9.83], [7.64, 6.77, 3.83], [1.08, 3.82, 9.68], [3.25, 9.92, 7.45], [10.35, 10.83, 9.78], [7.65, 2.73, 7.9], [1.08, 6.5, 4.64], [2.91, 1.06, 2.23], [8.2, 7.0, 1.48], [3.68, 6.93, 7.29], [7.85, 9.68, 9.22], [1.97, 6.28, 9.1], [4.37, 3.72, 2.94], [1.34, 8.86, 3.04], [2.38, 10.84, 4.49], [2.51, 5.81, 2.5], [3.63, 9.49, 1.65], [10.87, 6.1, 7.11], [5.31, 2.41, 0.59], [2.05, 4.84, 6.72], [0.09, 3.38, 7.23], [7.93, 0.24, 4.06], [6.12, 8.19, 0.32], [10.58, 6.02, 9.54], [5.66, 2.93, 6.4], [5.16, 1.69, 4.11], [6.74, 0.16, 7.06], [4.04, 5.17, 4.97], [5.94, 7.98, 8.52], [6.72, 9.06, 2.93], [5.2, 6.73, 2.67], [10.88, 0.19, 3.5], [8.7, 4.73, 8.27], [10.33, 8.3, 10.88], [5.86, 10.63, 10.66], [3.74, 8.14, 10.12], [8.08, 9.08, 5.94], [0.01, 1.84, 0.7], [0.45, 9.41, 5.7], [5.06, 10.12, 4.94], [7.74, 1.84, 10.47], [0.98, 3.89, 4.15], [0.72, 4.14, 1.32], [9.68, 5.08, 3.42], [7.66, 4.01, 5.09], [9.18, 10.94, 1.44], [6.86, 4.32, 10.1], [1.01, 10.39, 0.87], [9.54, 0.34, 7.3], [5.23, 1.68, 8.94], [9.16, 2.4, 3.03], [9.77, 8.48, 8.01], [9.39, 4.25, 10.99], [10.66, 6.51, 1.73], [5.9, 5.21, 7.51], [0.48, 1.43, 5.92], [8.12, 6.36, 6.56], [3.02, 2.55, 5.59], [3.27, 10.81, 10.2], [5.62, 0.34, 2.1], [1.38, 1.01, 8.41], [5.79, 7.49, 5.73], [3.0, 8.08, 5.17], [9.88, 8.02, 4.0], [9.93, 2.45, 9.33], [7.05, 4.18, 2.05], [1.31, 9.15, 8.94]], "Ti": [[4.51, 3.23, 4.95], [8.28, 3.9, 3.39], [0.87, 4.97, 8.28], [2.77, 6.21, 5.59], [9.43, 6.51, 8.0], [10.75, 1.62, 7.9], [3.47, 9.73, 5.57], [2.13, 10.32, 2.28], [7.4, 4.4, 6.88], [1.32, 3.25, 5.74], [4.5, 1.78, 2.36], [9.73, 6.56, 11.03], [8.22, 10.14, 7.43], [6.24, 10.68, 3.63], [2.74, 7.76, 8.74], [0.8, 5.14, 2.71], [4.38, 9.59, 0.04]]}}, "density": {"method": "The volume that VASP's r²SCAN+rVV10 gave after the learned potential's quench.", "known_error": "It was 4% from the measured density (root mean square) in 45 oxide glasses and dense films.", "g_per_cm3": 3.88}, "thermal_conductivity": {"method": "Calculated by the harmonic theory of Allen and Feldman, in r²SCAN+rVV10 without spin, by our plane-wave PAW DFT code. That relaxed the cell's atoms again at its volume, to 0.003 eV/Å, and found its force constants by perturbation theory, at 500 eV and Γ. They were interpolated to 4×4×4 wavevectors, with the long-ranged forces of the Born charges. A mode's diffusivity sums its couplings to the others by the heat flux, and we gave that sum's delta function a Gaussian's standard deviation of 1.1 meV, which is four spacings of the lower half of the modes. The modes have Bose–Einstein statistics, and the structure is frozen at every temperature. Anharmonicity, the long free paths of sound waves, any electrons' heat and a film's interfaces are left out.", "known_error": "It usually reads low, and it failed its check on films. For about 55 bulk oxide glasses at room temperature, it gave a median 0.8 of the measured value, and 0.65 to 1.1 for eight in ten. About a quarter of those were measured as diffusivities, which we multiplied by our own heat capacities. For 19 oxide and nitride films the median was 0.8 too, but that range was 0.5 to 1.6, and it predicted the changes between one laboratory's films no better than assuming none. In–Zn and In–Ga–Zn oxides read 0.45 to 0.75, and no oxide of Hf or Zr could be checked. Other temperatures are nearly unchecked, and the cold values can be much lower still, as Si₃N₄'s was at 100 K.", "at_300_k_w_per_m_k": 0.856, "along_x_y_and_z_at_300_k_w_per_m_k": [0.811, 0.9, 0.858], "by_temperature_w_per_m_k": {"100 K": 0.457, "150 K": 0.615, "200 K": 0.721, "250 K": 0.799, "300 K": 0.856, "400 K": 0.932, "500 K": 0.978, "600 K": 1.01}}, "dielectric_response": {"method": "Perturbation theory in r²SCAN+rVV10 by our DFT code, on a shifted 2×2×2 mesh, with the ions' part from the harmonic modes at Γ. One soft mode can dominate that part in a cell.", "known_error": "These weren't themselves checked against measurements. In 356 oxide cells both constants were a median 2% above those of a method in VASP, whose static constant erred by about 25% against measured oxides. That one was 1.6 to 1.8 times too high for five of nine films with much La or Zr, and only 0.4 to 0.6 of the four highest measured constants, those of Nb₂O₅, SrTa₂O₆, LaLuO₃ and a bismuth borate.", "electronic_dielectric_constant": 3.84, "static_dielectric_constant": 13.7, "mean_born_charges_e": {"Ge": 3.8, "O": -2.13, "Ti": 4.7}}, "run_times": ["r²SCAN+rVV10 relaxation, perturbation theory with a field and Allen–Feldman sums in our DFT code (102 atoms): 633 s on 16 vCPUs (AMD EPYC)."]}